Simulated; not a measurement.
{"title": "The residual resistivity of Ru (hcp) with Pd on sites of Ru, 12.0 for each 100 of all its sites", "composition, at.%": {"Ru": 88.0, "Pd": 12.0}, "the perfect crystal": "Ru (hcp), P6_3/mmc (194)", "series": ["The residual resistivity of Ru (hcp) with Pd on sites of Ru", "The residual resistivity of Ru (hcp) with defects, about 12 for each 100 of all the crystal's sites", "The residual resistivity of metals with Pd on sites of the host, about 12 for each 100 of all the crystal's sites"], "method": "The Kubo–Greenwood formula, summed by our own script on the levels and velocities of plane-wave PAW DFT in VASP 6.6.1, in r²SCAN, PBEsol and LDA, all on structures that PBEsol relaxed at 400 eV on 2×2×2 k-points. Each method has one self-consistent run on each cell, on 8 other inequivalent k-points, at 400 eV, with a Gaussian smearing of 0.1 eV and the PBE PAW datasets Ru and Pd. These cells have no spin, since PBEsol, begun with parallel moments, had kept none over 0.15 μB by the end of its relaxation, though its iterations can lose weak ones. A periodic cell conducts perfectly by itself, so each one's conductivity, as a mean over directions, was summed with an added scattering rate η of 0.1 to 0.5 eV (a Lorentzian's half width), and fitted to 1/(ρ + aη) + cη. The result is the cells' mean ρ, and the extrapolation is our own. The atoms are at rest, so it leaves out phonons, as well as grain boundaries, surfaces, spin–orbit coupling and localisation beyond the cell.", "structures found by": "Three supercells of different shapes each had 192 Ru sites. In each, 23 random Ru atoms were replaced by Pd. Each cell was shaken and relaxed on the learned potential PET-MAD, and PBEsol then relaxed its atoms and its cell. The disorder is frozen in, and wasn't annealed. We didn't calculate whether the crystal would hold so much, or would hold it in this form, so a real film may instead have other defects, clusters or a second phase.", "our tests": "We compared about 680 of our results with about 3 defects for each 100 sites, in PBEsol, with the dilute limit by another method and program, which they needn't match exactly. In hosts with ample carriers, about 530 defects with no spin gave a median of 0.99 times that limit, with four fifths between 0.78 and 1.22 times, and all between 0.3 and 2.5. Another 70 weak scatterers, whose limit is under 5 µΩ·cm, gave 0.8 to 2.3 times, and 34 that were run with spin 0.2 to 1.9. In semimetals and other hosts with few carriers, 46 gave 0.1 to 3.3 times. That leaves out the cases that we call unresolved and ten whose guests lay in another place, and no larger amount was compared. The functionals share these errors, so their spread is no bound on them.", "lab check": "This method narrowly passed its lab check on crystals. r²SCAN (or PBEsol, for three with moments) was off by a factor of 1.32 on average, where our limit for passing is 1.35, against the measured residual resistivities of 21 crystals with 2 to 26% of vacancies or solutes. It gave 0.6 to 1.3 times the measured value, but 3.5 times for one nitride whose perfect crystal is unstable. It put in the right order all ten pairs that differ only in amount, and whose measured values differ by over 20%. None had interstitials or exchanged atoms, and none was of NiAl, TiN, Ru, Mo, Rh or Ir.", "results": {"r²SCAN": {"the residual resistivity, in µΩ·cm": 23.0, "the same from each cell alone, µΩ·cm": [21.2, 23.1, 24.6], "the same from η of 0.2 to 0.6 eV, µΩ·cm": 24.4, "the same for the perfect crystal, which should give zero, µΩ·cm": 0.3, "states at the Fermi level, per eV and atom": 0.81, "the perfect crystal's states there": 0.83}, "PBEsol": {"the residual resistivity, in µΩ·cm": 23.6, "the same from each cell alone, µΩ·cm": [23.2, 22.9, 24.5], "the same from η of 0.2 to 0.6 eV, µΩ·cm": 25.0, "the same for the perfect crystal, which should give zero, µΩ·cm": 0.3, "states at the Fermi level, per eV and atom": 0.84, "the perfect crystal's states there": 0.85}, "LDA": {"the residual resistivity, in µΩ·cm": 22.9, "the same from each cell alone, µΩ·cm": [22.0, 22.5, 24.1], "the same from η of 0.2 to 0.6 eV, µΩ·cm": 24.3, "the same for the perfect crystal, which should give zero, µΩ·cm": 0.3, "states at the Fermi level, per eV and atom": 0.84, "the perfect crystal's states there": 0.86}}, "the methods' range, as % of their mean": 3, "the resistivity over the number of defects for each 100 of all the sites, µΩ·cm": {"r²SCAN": 1.9, "PBEsol": 2.0, "LDA": 1.9}, "each element's rough share of the states at the Fermi level within the atoms' spheres, in r²SCAN, %": {"Ru": 90, "Pd": 10}, "the relaxed cells, in PBEsol": {"density, g/cm³": 12.6, "the perfect crystal's density, g/cm³": 12.7, "swelling over the perfect crystal with as many sites, % by volume (unsure by 0.5 points or more)": 1.0, "the largest principal strain of any cell against the perfect crystal, at equal volumes, % (unsure by up to 2 points)": 0.3, "rms move of the atoms from their sites, Å": 0.03, "shortest and typical distance from an atom of the first element to the nearest of the second, Å": {"Pd–Pd": [2.64, 2.68], "Pd–Ru": [2.6, 2.64], "Ru–Ru": [2.54, 2.6]}}, "the first cell": {"vectors, Å": [[5.385, -9.321, -8.519], [10.767, -0.003, 8.521], [-5.38, -9.32, 8.521]], "atoms, Å": [["Ru", 1.36, -14.77, 1.07], ["Ru", 2.7, -15.51, 3.13], ["Ru", 1.37, -13.2, 3.23], ["Ru", 0.02, -12.43, 5.33], ["Ru", 1.34, -13.2, 7.47], ["Ru", -1.33, -10.1, 5.33], ["Ru", 0.0, -10.87, 7.45], ["Ru", -2.69, -7.77, 5.32], ["Ru", -1.34, -8.56, 7.45], ["Ru", 2.71, -17.08, 1.03], ["Ru", 4.07, -17.88, 3.15], ["Ru", 5.38, -15.52, 7.49], ["Ru", 2.7, -12.44, 1.04], ["Ru", 4.02, -13.21, 3.13], ["Ru", 2.65, -12.44, 5.34], ["Ru", 4.03, -13.21, 7.52], ["Ru", 1.35, -10.07, 1.11], ["Ru", 2.68, -10.9, 3.2], ["Ru", 1.34, -10.11, 5.32], ["Ru", 2.7, -10.86, 7.49], ["Ru", 1.33, -10.11, 9.58], ["Ru", 2.72, -10.86, 11.68], ["Ru", 0.0, -7.77, 1.06], ["Ru", 1.33, -8.54, 3.2], ["Ru", 0.0, -7.77, 5.31], ["Ru", 1.33, -8.56, 7.42], ["Ru", -0.01, -7.76, 9.57], ["Ru", 1.33, -8.54, 11.67], ["Ru", -1.35, -5.45, 5.32], ["Ru", 0.02, -6.22, 7.45], ["Ru", 4.04, -14.76, 1.05], ["Ru", 5.39, -15.55, 3.17], ["Ru", 2.7, -12.43, -3.2], ["Ru", 4.05, -13.2, -1.08], ["Ru", 6.73, -14.76, 5.33], ["Ru", 8.09, -15.51, 7.52], ["Ru", 5.38, -12.46, 1.06], ["Ru", 6.71, -13.21, 3.21], ["Ru", 6.74, -13.21, 7.5], ["Ru", 5.4, -12.42, 9.6], ["Ru", 6.73, -13.21, 11.72], ["Ru", 4.03, -10.1, -3.19], ["Ru", 5.39, -10.91, -1.11], ["Ru", 5.43, -10.91, 3.16], ["Ru", 5.41, -10.87, 7.52], ["Ru", 4.07, -10.11, 9.58], ["Ru", 5.4, -10.87, 11.72], ["Ru", 2.7, -7.76, -3.2], ["Ru", 4.01, -8.53, -1.09], ["Ru", 2.66, -7.74, 1.05], ["Ru", 2.67, -7.75, 5.37], ["Ru", 4.05, -8.56, 7.45], ["Ru", 4.06, -8.57, 11.72], ["Ru", 9.46, -17.87, 7.48], ["Ru", 1.34, -5.46, 1.08], ["Ru", 2.66, -6.19, 3.2], ["Ru", 1.34, -5.44, 5.32], ["Ru", 2.67, -6.18, 7.42], ["Ru", 6.71, -14.75, 1.07], ["Ru", 8.07, -15.52, 3.15], ["Ru", -0.02, -3.1, 1.09], ["Ru", 1.35, -3.89, 3.19], ["Ru", 5.38, -12.43, -3.21], ["Ru", 6.71, -13.21, -1.11], ["Ru", 9.41, -14.77, 9.61], ["Ru", -0.01, -15.52, 3.19], ["Ru", 8.09, -12.41, 5.32], ["Ru", 9.4, -13.24, 7.47], ["Ru", 8.07, -12.43, 9.59], ["Ru", -1.34, -13.22, 3.23], ["Ru", 6.74, -10.08, 1.1], ["Ru", 8.05, -10.86, 3.23], ["Ru", 6.77, -10.09, 5.34], ["Ru", 8.05, -10.87, 7.47], ["Ru", 6.74, -10.1, 9.61], ["Ru", 8.09, -10.87, 11.72], ["Ru", 6.72, -10.1, 13.85], ["Ru", -2.67, -10.86, 7.44], ["Ru", 5.34, -7.75, -3.2], ["Ru", 5.39, -7.73, 1.03], ["Ru", 6.75, -8.56, 3.2], ["Ru", 5.41, -7.75, 5.37], ["Ru", 6.75, -8.58, 7.46], ["Ru", 5.41, -7.78, 9.62], ["Ru", 6.74, -8.56, 11.72], ["Ru", 5.43, -7.79, 13.84], ["Ru", -4.03, -8.54, 7.47], ["Ru", 4.03, -5.43, -3.19], ["Ru", 5.37, -6.19, -1.07], ["Ru", 4.02, -5.42, 1.03], ["Ru", 4.03, -5.42, 5.31], ["Ru", 4.04, -5.45, 9.62], ["Ru", 5.4, -6.22, 11.69], ["Ru", 10.78, -15.55, 7.49], ["Ru", -2.68, -12.43, 5.3], ["Ru", 4.06, -3.88, -1.07], ["Ru", 2.7, -3.1, 1.08], ["Ru", 4.0, -3.86, 3.18], ["Ru", 2.68, -3.11, 5.32], ["Ru", 4.0, -3.88, 7.39], ["Ru", 9.41, -13.24, 3.24], ["Ru", 1.35, -0.8, 1.02], ["Ru", 2.7, -1.58, 3.19], ["Ru", 6.72, -10.14, -3.21], ["Ru", 8.07, -10.89, -1.1], ["Ru", 0.0, -17.09, 1.04], ["Ru", 10.76, -12.43, 5.33], ["Ru", 1.36, -13.24, -1.1], ["Ru", 9.39, -10.03, 1.06], ["Ru", 9.4, -10.08, 5.33], ["Ru", 9.42, -10.07, 9.62], ["Ru", 0.0, -10.87, 3.22], ["Ru", 9.41, -8.51, -1.04], ["Ru", 8.08, -7.76, 1.1], ["Ru", 9.39, -8.51, 3.21], ["Ru", 8.07, -7.77, 5.34], ["Ru", 9.42, -8.52, 7.47], ["Ru", 8.07, -7.77, 9.59], ["Ru", -1.34, -8.54, 3.2], ["Ru", 1.32, -14.73, 5.33], ["Ru", 8.09, -6.2, -1.0], ["Ru", 6.72, -5.44, 1.0], ["Ru", 8.11, -6.23, 3.21], ["Ru", 6.74, -5.46, 5.35], ["Ru", 8.1, -6.22, 7.46], ["Ru", 6.76, -5.45, 9.62], ["Ru", 8.08, -6.22, 11.71], ["Ru", 12.15, -14.79, 5.33], ["Ru", 2.69, -15.53, -1.07], ["Ru", 5.37, -3.1, 1.03], ["Ru", 5.35, -3.12, 5.32], ["Ru", 6.77, -3.88, 7.41], ["Ru", 12.14, -13.24, 3.24], ["Ru", -1.35, -10.1, 9.58], ["Ru", 5.36, -1.54, 3.16], ["Ru", 9.39, -10.1, -3.23], ["Ru", 12.12, -10.11, 5.33], ["Ru", 2.7, -10.88, -1.1], ["Ru", 10.75, -7.77, 1.11], ["Ru", 12.14, -8.53, 3.21], ["Ru", 10.77, -7.78, 5.33], ["Ru", 1.37, -8.52, -1.07], ["Ru", 9.42, -5.43, 1.09], ["Ru", 10.76, -6.22, 3.2], ["Ru", 9.43, -5.42, 5.34], ["Ru", 10.75, -6.24, 7.46], ["Ru", 9.43, -5.44, 9.59], ["Ru", 0.01, -6.22, 3.2], ["Ru", 2.7, -12.42, 9.56], ["Ru", 9.44, -3.88, 3.19], ["Ru", 8.11, -3.11, 5.36], ["Ru", 9.4, -3.88, 7.47], ["Ru", 8.09, -3.12, 9.6], ["Ru", -1.34, -3.88, 3.2], ["Ru", 8.13, -1.59, 7.5], ["Ru", 12.15, -10.09, 1.09], ["Ru", 13.48, -10.88, 3.19], ["Ru", 5.37, -17.09, 5.29], ["Ru", 13.47, -7.76, 1.09], ["Ru", 4.01, -8.54, -5.32], ["Ru", 6.73, -14.76, 9.6], ["Ru", 13.46, -6.22, 3.2], ["Ru", 12.11, -5.45, 5.3], ["Ru", 2.7, -6.23, -1.07], ["Ru", 10.77, -3.1, 5.3], ["Ru", 4.08, -10.12, 13.86], ["Ru", 10.76, -1.55, 7.46], ["Ru", 14.82, -10.09, 1.08], ["Ru", 5.36, -10.89, -5.33], ["Pd", 0.0, -12.44, 1.08], ["Pd", 4.05, -14.76, 5.32], ["Pd", 5.39, -12.43, 5.35], ["Pd", 4.05, -10.11, 1.04], ["Pd", 4.05, -10.1, 5.33], ["Pd", 4.03, -8.55, 3.19], ["Pd", 2.7, -7.77, 9.57], ["Pd", 8.08, -17.09, 5.31], ["Pd", 6.72, -8.55, -1.06], ["Pd", 5.38, -6.21, 3.2], ["Pd", 5.38, -6.2, 7.48], ["Pd", 9.44, -14.77, 5.34], ["Pd", 8.07, -12.42, 1.08], ["Pd", 6.72, -8.55, -5.35], ["Pd", 10.76, -10.86, 3.21], ["Pd", 10.77, -10.87, 7.45], ["Pd", 8.06, -7.77, -3.21], ["Pd", 6.74, -3.87, 3.19], ["Pd", 10.79, -12.46, 1.07], ["Pd", 10.75, -10.88, -1.05], ["Pd", 6.74, -0.8, 5.29], ["Pd", 12.12, -8.53, -1.03], ["Pd", 1.35, -3.89, -1.06]]}, "run_times": ["relaxations with the learned potential PET-MAD, and not DFT, 4 runs (192 atoms): 15 to 36 s each on 4 vCPUs (AMD EPYC, Intel Xeon).", "PBEsol test for moments, in VASP, 3 runs (192 atoms): 1,859 to 2,205 s each on 32 vCPUs (AMD EPYC, Intel Xeon).", "PBEsol relaxation, in VASP, 4 runs (192 atoms): 1,174 to 2,935 s each on 32 vCPUs (AMD EPYC).", "r²SCAN single point with optical matrix elements, in VASP, 6 runs (192 atoms): 1,785 to 4,432 s each on 32 vCPUs (AMD EPYC, Intel Xeon).", "PBEsol single point with optical matrix elements, in VASP, 6 runs (192 atoms): 1,512 to 3,551 s each on 32 vCPUs (AMD EPYC).", "LDA single point with optical matrix elements, in VASP, 6 runs (192 atoms): 1,938 to 5,472 s each on 32 vCPUs (AMD EPYC)."]}